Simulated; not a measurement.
{"formula": "Na14Cd2O9", "space_group": "P-3", "property": "point defect", "of": {"defect": "Na on Cd's site"}, "method": {"name": "HSE06 supercell at one k-point, with the atoms held where r²SCAN left them after a search in PBEsol, and corrected for its size", "program": "VASP 6.6.1, with our DFT code for the band gap and the permittivities, and pydefect 0.10.1 for the correction", "known_error": "This sort of defect wasn't checked systematically, but donors' levels deeper than 0.1 eV were 0.3 eV from measured ones on average, and anion vacancies' 0.5 eV; it binds localised holes less deeply than our study in r²SCAN, by up to 2 eV in the widest gaps."}, "notes": ["Charges from +3 to −1 were calculated, in a supercell of 75 atoms whose images lie 11.5 Å apart. There, at one mean-value k-point, away from Γ, VASP relaxed 17 defect structures with PBEsol, and then, with r²SCAN, the best at each charge that the defect held. A relaxation stops, often at its first step in the second functional, once it is predicted to gain under 4 meV more in the first or 8 meV in the second, and that gain is counted. One that runs out of steps may have up to 50 meV left. The size correction (after Kumagai and Oba) uses a static permittivity of 6.6 to 7.7 by axis.", "Only the nearest neighbours are listed, so longer bonds may be left out.", "The remaining notes are on the crystal's structure and ground state.", "The gap of an oxide of Zn, Cd, In or tetravalent Sn in r²SCAN is often half the real one."], "caution": "Some of these results are doubtful; see the notes after them.", "values": {"host_band_gap_eV": 2.89, "stable_charges": [0, -1], "further_charges_may_be_stable": true, "transition_levels": [{"charges": "0/-1", "above_valence_band_eV": 0.91, "below_conduction_band_eV": 1.97}]}, "structure": {"cell": {"a": 6.728, "c": 9.374}, "sites": [["Na", "2c", 0, 0, 0.2539], ["Na", "6g", 0.0411, 0.3583, 0.0922], ["Na", "6g", 0.0609, 0.6867, 0.4094], ["Cd", "2d", "1/3", "2/3", 0.7403], ["O", "1a", 0, 0, 0], ["O", "2d", "1/3", "2/3", 0.9753], ["O", "6g", 0.0388, 0.6947, 0.6598]], "relaxed_in": "r²SCAN", "starting_structure": "a calculated one from the Materials Project"}, "ground_state": {"method": "r²SCAN", "program": "our DFT code", "energy_above_hull_meV_per_atom": 2, "magnetic_order": "none"}, "notes_on_the_results": {"notes": ["VASP then ran HSE06 on three of the defect's structures and on the perfect cell, with the atoms held. Those are the states that were stable in r²SCAN or might become so, and the hybrid hasn't tested any other charge. The valence-band top is the perfect cell's highest level, moved by r²SCAN's step from its k-point to the true top, and the gap of 2.9 eV is HSE06's by our DFT code.", "As the Fermi level rises through the gap, the defect's charge goes from 0 to −1. (0/−1) lies 0.91 eV above the valence-band top and 1.97 eV below the conduction-band bottom. No positive state was found to be stable in the gap (but no starting structure put a second hole into the first one's distortion).", "Counting from the valence-band top, the study from r²SCAN's energies, in the same gap, has (0/−1) at 1.55 eV. That study's energy at a charge of 0 isn't plain r²SCAN's, whose self-interaction tends to spread a carrier. The trapped hole's energy is taken from its orbital, as calculated in the same structure without that carrier.", "At a charge of −1, it has 4 O at 2.27 Å, where Cd had 4 O at 2.21 Å. At a charge of 0, with one unpaired electron and 77% of the atoms' spin on one O, it has 4 O at 2.24 to 2.31 Å, where Cd had 4 O at 2.21 Å.", "With self-interaction taken out, the study in r²SCAN traps a hole 1.55 eV from the valence-band top, at a charge of 0. Methods can differ by half an eV or more on such a carrier, even on one structure.", "HSE06 often makes so wide a gap too narrow, by a few tenths of an eV or, in the widest, by over 2 eV, so levels may lie further from one edge or both than is given, and one just inside the true gap may be missed."]}, "run_times": {"this_property": ["Our DFT code, r²SCAN single point (25 atoms, 24 k-points): 13 s on 4 vCPUs (AMD EPYC).", "Our DFT code, HSE06 single point (25 atoms, 24 k-points): 55 s on 16 vCPUs (AMD EPYC).", "Our DFT code, r²SCAN single point with band energies (25 atoms, 48 k-points, bands at 4 k-points): 16 s on 4 vCPUs (AMD EPYC).", "Our DFT code, r²SCAN DFPT Γ-point phonons, permittivity and Born charges with their ground state (25 atoms, 48 k-points, further k-points of its own for the field's response): 73 s on 16 vCPUs (AMD EPYC).", "pydefect, finite-size charge corrections, 23 runs: 2 to 4 s each on 4 vCPUs, summing to 61 s.", "Its runs, timed or not, include those on the perfect crystal, and the semilocal search for the defect's structures."]}}